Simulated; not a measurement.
{"formula": "Nb2Pd3Se8", "space_group": "Pbam", "property": "point defect", "of": {"defect": "interstitial Se"}, "method": {"name": "DD-RSH-CAM supercell at one k-point, with the atoms held where r²SCAN left them after a search in PBEsol, and corrected for its size", "program": "VASP 6.6.1, with our DFT code for the band gap and the permittivities, and pydefect 0.10.1 for the correction"}, "notes": ["Charges from +2 to −2 were calculated, in a supercell of 78 atoms whose images lie 10.8 Å apart. There, at one mean-value k-point, away from Γ, VASP relaxed 19 defect structures with PBEsol, and then, with r²SCAN, the best at each charge that the defect held. A relaxation stops, often at its first step in the second functional, once it is predicted to gain under 4 meV more in the first or 8 meV in the second, and that gain is counted. One that runs out of steps may have up to 50 meV left. The size correction (after Kumagai and Oba) uses a static permittivity of 12.9 to 19.2 by axis.", "VASP then ran DD-RSH-CAM on three of the defect's structures and on the perfect cell, with the atoms held. Those are the states that were stable in r²SCAN or might become so, and the hybrid hasn't tested any other charge. The valence-band top is the perfect cell's highest level, moved by r²SCAN's step from its k-point to the true top, and the gap of 1.0 eV is DD-RSH-CAM's by our DFT code. DD-RSH-CAM's share of exact exchange falls from 100% at short range to 8% at long range, which is the inverse of the crystal's electronic permittivity, and is half way between at 0.4 Å. Where a band edge is made of d levels whose shell isn't full, DD-RSH-CAM's gap can be far too wide: by 1 to 3 eV in the monoxides from MnO to NiO (Liu et al., 2020, J. Phys.: Condens. Matter 32, 015502). In our tests it is 0.7 eV too wide in TiO₂, whose shell is empty, and in LiCoO₂, whose cobalt has no moment, it is 6.5 eV where HSE06 gives 4.2.", "Only its likeliest places were calculated, so a lower one may have been missed. Only the nearest neighbours are listed, so longer bonds may be left out."], "caution": "Some of these results are doubtful; see the notes after them.", "structure": {"cell": {"a": 11.029, "b": 15.384, "c": 3.592}, "sites": [["Pd", "2a", 0, 0, 0], ["Pd", "4g", 0.1398, 0.2776, 0], ["Nb", "4h", 0.2, 0.8776, 0.5], ["Se", "4g", 0.0316, 0.8427, 0], ["Se", "4g", 0.2227, 0.0011, 0], ["Se", "4h", 0.0672, 0.3756, 0.5], ["Se", "4h", 0.2341, 0.7131, 0.5]], "relaxed_in": "r²SCAN", "starting_structure": "a calculated one from the Materials Project"}, "values": {"host_band_gap_eV": 1.0, "stable_charges": [0], "further_charges_may_be_stable": true, "transition_levels": []}, "ground_state": {"method": "r²SCAN", "program": "our DFT code", "energy_above_hull_meV_per_atom": 0, "magnetic_order": "none"}, "notes_on_the_results": {"notes": ["The study in r²SCAN has these doubts. At a charge of +2, but for the move of the valence-band top to HSE06's, holes are bound hardly more deeply than in the perfect crystal, if at all, and may lie on the host. So that charge isn't counted. The charge +1 came out stable among r²SCAN's own states, so the level that skips it may be false. Whether a charge more positive than 0 is stable isn't known, since that turns on an energy that this method can't give. The hybrid ran only on its structures, so a level beside a charge of +2 isn't settled here either.", "The defect is neutral at every Fermi level, with no level found in the gap. No positive state was found to be stable in the gap (though the crossing (+2/0) lies only 0.04 eV inside the valence band). No negative state was found to be stable in the gap.", "Counting from the valence-band top, the study from r²SCAN's energies, in HSE06's gap of 1.0 eV, has (+2/0) at 0.05 eV. That puts (+2/0) 0.96 eV below HSE06's conduction-band bottom. Not all of that study's levels are settled.", "At a charge of 0, it has 2 Se at 2.32 to 2.82 Å and 1 Pd at 2.42 Å, and one Se atom has moved 0.9 Å away from it.", "The remaining notes are on the crystal's structure and ground state.", "At its size, the gap in r²SCAN is typically 20 to 40% too narrow, by our tests, and can be under half the real one."], "on_the_method": {"known_error": "This sort of defect wasn't checked systematically, but donors' levels deeper than 0.1 eV were 0.4 eV from measured ones on average, and anion vacancies' 0.2 eV."}}, "run_times": {"this_property": ["Our DFT code, r²SCAN DFPT permittivity and Born charges with their ground state (26 atoms, 72 k-points, further k-points of its own for the field's response): 2.7 min on 16 vCPUs (AMD EPYC).", "Our DFT code, RPA@r²SCAN dielectric matrix at one q-point with its ground state (26 atoms, 3 k-points, 2,542 empty bands, 100 eV screening cutoff): 96 s on 16 vCPUs (AMD EPYC).", "Our DFT code, DD-RSH-CAM single point, 2 runs (26 atoms, 24 k-points): 7.5 to 8.3 min each on 32 vCPUs (Intel Xeon).", "Our DFT code, DD-RSH-CAM's screened stand-in single point with band energies (26 atoms, 24 k-points, bands at 4 k-points): 7.5 min on 32 vCPUs (Intel Xeon).", "Our DFT code, r²SCAN single point (26 atoms, 20 k-points): 37 s on 4 vCPUs (Intel Xeon).", "Our DFT code, HSE06 single point with band energies (26 atoms, 24 k-points, bands at 4 k-points): 7.4 min on 32 vCPUs (Intel Xeon).", "Our DFT code, HSE06 single point (26 atoms, 24 k-points): 7.0 min on 32 vCPUs (Intel Xeon).", "Our DFT code, r²SCAN single point with band energies (26 atoms, 32 k-points, bands at 4 k-points): 84 s on 4 vCPUs (Intel Xeon).", "Our DFT code, r²SCAN DFPT Γ-point phonons, permittivity and Born charges with their ground state (26 atoms, 72 k-points, further k-points of its own for the field's response): 11 min on 16 vCPUs (Intel Xeon).", "pydefect, finite-size charge corrections, 19 runs: 2 to 3 s each on 4 vCPUs, summing to 39 s.", "Its runs, timed or not, include those on the perfect crystal, and the semilocal search for the defect's structures."]}}